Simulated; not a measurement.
{"formula": "CsBr4Cl", "space_group": "I4_1/amd", "property": "spin–orbit splittings at the band edges", "method": {"name": "r²SCAN with spin–orbit coupling", "program": "dft", "known_error": "In our tests on 11 semiconductors with no atom heavier than tellurium, r²SCAN's split-off energies were typically 5% under the measured ones (in Carrier and Wei, arXiv:cond-mat/0403409), while its gaps are usually too narrow, and its spin splittings have had only one test against measurement (Sakano et al., arXiv:1205.3005)."}, "notes": ["The bands, and so the gap, were made self-consistent with spin–orbit coupling, with no atom moved.", "The crystal has an inversion, which with time reversal keeps every level twofold, so no band's spins are split.", "Coordinates of k are in the reciprocal axes of the conventional cell.", "The remaining notes are on the crystal's structure and ground state.", "The gap of a halide in r²SCAN+rVV10 is typically 25 to 35% too narrow, by our tests."], "values": {"r²SCAN_gap_without_the_coupling_eV": 1.83, "r²SCAN_gap_with_the_coupling_eV": 1.79, "valence_top_at": "zone-boundary point k = (0.5, 0.5, 0.5)", "conduction_bottom_at": "zone-boundary point k = (0.5, 0.5, 0)", "valence_spin_splitting_meV": 0, "valence_spin_splitting_coefficient_α_eV_Å": 0, "conduction_spin_splitting_meV": 0, "conduction_spin_splitting_coefficient_α_eV_Å": 0}, "structure": {"origin_choice": 2, "cell": {"a": 7.921, "c": 14.158}, "sites": [["Cs", "4a", 0, 0.75, 0.125], ["Br", "16h", 0, 0.0968, 0.6334], ["Cl", "4b", 0, 0.25, 0.375]], "relaxed_in": "r²SCAN+rVV10", "starting_structure": "a calculated one from the Alexandria database"}, "ground_state": {"method": "r²SCAN+rVV10", "program": "dft", "energy_above_hull_meV_per_atom": 65, "magnetic_order": "none"}, "notes_on_the_results": {"notes": ["Without the coupling, neither edge is a threefold level that lies clear of the other bands, so no split-off energy is given."]}, "run_times": {"this_property": ["r²SCAN single point, 2 runs (12 atoms): 8 s (3×3×3 k-mesh) and 17 s (5×5×5 k-mesh) on 4 vCPUs (Intel Xeon).", "r²SCAN single point with band energies, 5 runs (12 atoms, 3×3×3 k-mesh): from 7 s (bands at 1 k-point) to 21 s (bands at 41 k-points) on 4 vCPUs (Intel Xeon), summing to 67 s.", "r²SCAN+SOC single point with band energies (12 atoms, 3×3×3 k-mesh, with a search for the band edges over many further k-points): 13 s on 16 vCPUs (Intel Xeon).", "Together these used 9.6 vCPU-minutes."]}}